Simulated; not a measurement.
{"formula": "Gd2OS2", "space_group": "P2_1/c", "property": "refractive index and optical absorption", "method": {"name": "r²SCAN by independent particles, moved to HSE06's gap, without excitons, local fields, phonons or spin–orbit coupling", "program": "dft", "known_error": "We have no test on magnets, and in our tests on 54 other crystals with direct gaps over 1.2 eV, it missed the refractive index measured below the gap by 3% on average."}, "notes": ["In a magnet one shift for all transitions is crude, and those within an ion's own shell, which colour many such crystals, are missing. r²SCAN misplaces the f levels of Gd, so the transitions from or to them are unreliable.", "The onsets share the error of HSE06's gap. In our tests on 150 semiconductors to which it gave 1 to 4 eV, HSE06 missed the measured gap by 0.3 eV on average, and was up to about 1 eV too narrow in ionic ones.", "The remaining notes are on the crystal's structure and ground state.", "The gap in r²SCAN is typically 20 to 30% too narrow, by our tests.", "r²SCAN can choose the wrong magnetic order, or give one to a crystal that really has none."], "caution": "The crystal's structure or ground state is in some doubt; see the notes after the results.", "structure": {"cell": {"a": 8.356, "b": 6.999, "c": 6.928, "beta": 99.21}, "sites": [["Gd", "4e", 0.0777, 0.1406, 0.3178], ["Gd", "4e", 0.3619, 0.5545, 0.2492], ["O", "4e", 0.117, 0.0871, 0.6492], ["S", "4e", 0.1784, 0.6384, 0.5704], ["S", "4e", 0.4227, 0.2237, 0.47]], "relaxed_in": "r²SCAN", "starting_structure": "a measured one from the Crystallography Open Database"}, "values": {"refractive_index_at_long_wavelengths": 2.4, "electronic_permittivity": 5.77, "refractive_index_at_589_nm": 2.51, "refractive_index_at_589_nm_by_polarisation": {"at 43° from a": 2.46, "along b": 2.53, "at 34° from c": 2.54}, "birefringence_at_long_wavelengths": 0.063, "birefringence_at_589_nm": 0.074, "abbe_number": 17, "onset_of_direct_absorption_at_1_per_μm_eV": 3.56, "onset_above_band_gap_eV": 0.1, "onset_of_direct_absorption_at_10_per_μm_eV": 3.96, "direct_absorption_at_589_nm_per_μm": 0, "efficiency_of_an_ideal_solar_cell_0.5_μm_thick_by_direct_absorption_percent": 1.0}, "ground_state": {"method": "r²SCAN", "program": "dft", "energy_above_hull_meV_per_atom": 4, "magnetic_order": "antiferromagnetic", "kind_of_order_is_decided_in_this_method": false}, "notes_on_the_results": {"notes": ["Every transition is moved up by 0.71 eV, which makes the least direct gap 3.55 eV, as in HSE06. The band gap in HSE06 is 3.46 eV, and without phonons nothing is absorbed between the two.", "The transition across r²SCAN's least direct gap is weak: its Kane energy 2|p|²/m is 0.33 eV, as a mean over polarisations. Several states lie at each end, and the Kane energy is summed over those at one end. The first transition at that point whose mean Kane energy is 1 eV or more lies 0.82 eV higher.", "Some polarisation reaches 1 per μm at 3.55 eV, and at 3.77 eV all of them do, a spread of 0.22 eV. The first polarisation lies nearly perpendicular to the ab plane and the last along a, 80° apart.", "Up to 11 eV, the mean ε₂, smoothed, has a peak of 8.5 at 7.1 eV.", "The remaining notes are on the crystal's structure and ground state.", "The magnetic order is undecided, since the lowest states are too close to rank with confidence."]}, "run_times": {"this_property": ["HSE06 single point with band energies (40 atoms, 12 k-points, bands at 7 k-points, spin-polarised): 2.2 min on 32 vCPUs (AMD EPYC).", "r²SCAN single point with independent-particle optics, 2 runs (40 atoms, 56 k-points, spin-polarised): 4.1 min (1 k-point for the optics, 264 empty bands) and 90 min (345 empty bands) on 16 vCPUs (AMD EPYC).", "Together these used 26 vCPU-hours."]}}